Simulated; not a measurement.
{"formula": "ZnNiVO(PO4)2", "space_group": "Pnma", "property": "Bader charges", "method": {"name": "r²SCAN+U (U = 2.4 eV on Ni and 1 eV on V), with Bader's analysis of the density", "program": "our DFT code", "known_error": "In our tests on over 100 crystals, our DFT code's and VASP's mean charges of an element differed by 0.01 e in the median, and by about 0.3 e at most, in perchlorates, where our DFT code's match a calculation with all the electrons."}, "notes": ["Sites are numbered by element in the order of the structure's list, and are given only where an element's atoms differ by 0.05 e or more.", "A Bader charge is not an oxidation state: in a salt it's usually smaller, and in an alloy it also counts how the atoms share the space.", "Our own script averages the atoms' charges, and gives any maximum of the density on a bond between two like atoms of a non-metal or metalloid to those atoms.", "The remaining notes are on the crystal's structure and ground state.", "In our tests on oxides, the gap in r²SCAN with a U missed measured ones by 0.5 eV on average, and was about as often too wide as too narrow.", "r²SCAN+U can choose the wrong magnetic order, or give one to a crystal that really has none."], "structure": {"cell": {"a": 13.941, "b": 6.179, "c": 7.365}, "sites": [["Zn", "4c", 0.2196, 0.25, 0.0682], ["Ni", "4a", 0, 0, 0], ["V", "4c", 0.1172, 0.25, 0.6486], ["P", "4c", 0.3063, 0.25, 0.6246], ["P", "4c", 0.4304, 0.25, 0.1456], ["O", "4c", 0.0111, 0.25, 0.4903], ["O", "4c", 0.0592, 0.25, 0.8514], ["O", "4c", 0.2296, 0.25, 0.4747], ["O", "4c", 0.2438, 0.25, 0.8004], ["O", "4c", 0.472, 0.25, 0.3371], ["O", "8d", 0.1396, 0.5602, 0.6209], ["O", "8d", 0.1359, 0.5361, 0.1161]], "relaxed_in": "r²SCAN+U (U = 2.4 eV on Ni and 1 eV on V)", "starting_structure": "a calculated one from the Materials Project"}, "values": {"mean_charges_e": {"Zn": 1.47, "Ni": 1.43, "V": 2.24, "P": 3.88, "O": -1.43}, "charges_of_unlike_sites_e": {"P1": 3.85, "P2": 3.91, "O1": -1.49, "O2": -1.06, "O3": -1.47, "O4": -1.47, "O5": -1.5, "O6": -1.48, "O7": -1.48}, "mean_basin_volumes_Å3": {"Zn": 10.7, "Ni": 8.7, "V": 6.9, "P": 2.8, "O": 14.1}}, "ground_state": {"method": "r²SCAN+U", "program": "our DFT code", "energy_above_hull_meV_per_atom": 38, "magnetic_order": "antiferromagnetic"}, "run_times": {"this_property": ["Our DFT code, r²SCAN+U single point with Bader charges (112 atoms, 32 k-points, spin-polarised): 16 min on 16 vCPUs (Intel Xeon)."]}}